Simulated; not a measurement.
{"material": "Al0.67Sc0.33N with P on 2.08% of the anion sites, stress-free", "series": ["Wurtzites with 1 P on anion sites, in a cell of 48 formula units, stress-free: the host changes", "Al0.67Sc0.33N with n P on anion sites, in a cell of 48 formula units, stress-free: the number n changes"], "method": "Plane-wave PAW DFT in our DFT code, with static nuclei, in a neutral periodic cell of 48 formula units, Al32Sc16PN47. Structures were searched with the learned potential PET-MAD, which also proposed the steps, and relaxed on r²SCAN+rVV10's forces at the k-point (¼, ¼, ¼). Values in r²SCAN, PBEsol and LDA are each relaxed again in that functional, on its own lattice, and HSE06's are single points on the r²SCAN+rVV10 structures. Energies, gaps and charges are taken on four k-points that include Γ, after a search for lower electronic states, which also tries spin in the main method, and in the others if the gap is narrow. A gap is between the last filled and the first empty level there, a defect's included. The smooth cutoff is centred at 570 eV, or 510 eV in HSE06. The cell's size and c/a are free, and it keeps its hexagonal shape. The cations are in one fixed quasi-random arrangement. Coordinations are Hoppe's effective ones, with their weighted bond lengths. The dopants' and vacancies' sites aren't searched again in the reversed state, so it can differ in energy. Uniform reversal is a climbing elastic band on which the columns of atoms along c are held in step. The atoms are otherwise free. A barrier is its top over the starting state. That top wasn't tested for a second unstable direction, so a lower way may lie beside it. The polarisation is half the charge that a reversal moves along c, by Berry phases. Those phases, and the images' and the reversed state's energies, are at (¼, ¼, ¼). The steepest slope is the field along c at which the band's own path would run downhill throughout. Nothing is relaxed in a field, so it only estimates the intrinsic coercive field. Real films switch by nuclei and moving walls, at lower fields. The free path holds no atoms, and its barrier depends on the cell's size. It was searched with PET-MAD, on which its way between the saddles rests. The other methods have only the saddle that is highest in the main one.", "known_errors": ["The checks against measurements give mean differences, for r²SCAN+rVV10 unless another method is named. Our marks were set beforehand. A value's is in brackets, and changes between compositions or stresses have to be within 50% of their size, with 80% going the right way.", "The polarisation, against the remanent one of AlScN, AlBN, AlYN, AlGdN, GaScN and ZnMgO films: 7% off on 15 values (mark 10%); the changes are 37% off; 6 of 6 go the right way. This met our marks.", "The steepest slope of a uniform reversal's energy against its polarisation, in stress-free cells, against alloy films' coercive fields: 4.0 times as large on 9 values (mark 50%). This missed our marks. In clamped AlScN it's 6 times. Films switch by nuclei and moving walls.", "That slope's relative changes, against those of coercive fields: the changes are 39% off; 12 of 14 go the right way. This met our marks.", "Barriers have no measured values. Other dopants weren't checked, nor the effects of vacancies.", "VASP's r²SCAN+rVV10 differs by 1% on 6 barriers (of 228 meV per formula unit on average).", "In undoped crystals, on 24 barriers (of 409 meV per formula unit on average), the differences from the RPA are 3% for r²SCAN+rVV10, 4% for r²SCAN, 8% for PBEsol, 4% for LDA and 2% for HSE06.", "The free path is searched twice, the second time harder, and the lower sound one is kept. ", "Our DFT code warns that the Berry phases' mesh is coarse, but 2×2×4 k-points changed 7 polarisations by 0.2% at most.", "Another quasi-random arrangement of the dopants changed 12 uniform barriers by 4% on average, and 19 meV per formula unit at most."], "starting_state": {"r²SCAN+rVV10": {"a_A": 3.28, "c_A": 5.002, "c_over_a": 1.525, "mean_u": 0.3967, "least_and_most_buckling_of_a_column_A": [0.12, 0.63], "volume_per_cation_site_A3": 23.31, "by_element": {"Al": {"coordination": 3.9, "bond_A": 1.908, "bader_charge_e": 2.49}, "Sc": {"coordination": 4.0, "bond_A": 2.084, "bader_charge_e": 1.88}, "N": {"coordination": 3.8, "bond_A": 1.947, "bader_charge_e": -2.29}, "P": {"coordination": 4.1, "bond_A": 2.327, "bader_charge_e": -2.21}}}, "gap_eV": {"r²SCAN+rVV10": 3.08, "HSE06": 3.85}}, "uniform_reversal": {"by the layered hexagonal structure": {"motion": "Each buckled layer flattens, and buckles the other way.", "barrier_meV_per_formula_unit": {"r²SCAN+rVV10": 116.7, "r²SCAN": 126.2, "PBEsol": 82.0, "LDA": 75.5, "HSE06": 115.8}, "polarisation_uC_per_cm2": {"r²SCAN+rVV10": 106.9, "r²SCAN": 107.7, "PBEsol": 105.0, "LDA": 105.4}, "steepest_slope_as_a_field_there_and_back_MV_per_cm": {"r²SCAN+rVV10": [14.5, 14.0], "r²SCAN": [15.4, 15.0], "PBEsol": [10.9, 10.4], "LDA": [10.4, 9.9]}, "reversed_state's_energy_meV_per_formula_unit": {"r²SCAN+rVV10": 12.2, "r²SCAN": 12.1, "PBEsol": 11.0, "LDA": 11.2}, "r²SCAN+rVV10": {"anions'_mean_travel_against_the_cations_A": 1.032, "effective_charge_of_an_anion_over_that_travel_e": -3.02, "images": {"charge_switched_uC_per_cm2": [0.0, 7.2, 17.1, 31.2, 51.5, 79.8, 120.8, 144.3, 167.1, 184.1, 197.0, 206.6, 213.9], "energy_meV_per_formula_unit": [0.0, 6.3, 24.7, 54.4, 88.2, 110.6, 115.9, 111.0, 90.1, 61.8, 35.9, 18.3, 12.2], "largest_force_left_eV_per_A": 0.04}}, "top": {"r²SCAN+rVV10": {"a_A": 3.433, "c_A": 4.352, "c_over_a": 1.268, "mean_u": 0.5121, "least_and_most_buckling_of_a_column_A": [-0.07, -0.01], "volume_per_cation_site_A3": 22.21, "by_element": {"Al": {"coordination": 4.3, "bond_A": 1.967, "bader_charge_e": 2.51}, "Sc": {"coordination": 4.7, "bond_A": 2.115, "bader_charge_e": 1.88}, "N": {"coordination": 4.4, "bond_A": 2.007, "bader_charge_e": -2.3}, "P": {"coordination": 5.0, "bond_A": 2.279, "bader_charge_e": -2.18}}}, "gap_eV": {"r²SCAN+rVV10": 1.61, "HSE06": 2.41}}}}, "lowest_free_path_found": {"search": "PET-MAD relaxed 10 paths, towards 1 reversed state. The one that was kept, by its r²SCAN+rVV10 top, began as the route by the layered hexagonal structure, taken by single columns. It has 22 high summits in PET-MAD, of which r²SCAN+rVV10 refined 1.", "barrier_meV_per_formula_unit": {"r²SCAN+rVV10": 57.8, "r²SCAN": 56.2, "PBEsol": 55.2, "LDA": 55.6, "HSE06": 55.3}, "r²SCAN+rVV10": {"barrier_eV_per_cell": 2.77, "barrier_over_the_lowest_uniform_one": 0.5, "columns_at_the_top": {"under a fifth of the way": 13, "on their way": 2, "over four fifths of the way": 9}}, "top": {"r²SCAN+rVV10": {"a_A": 3.304, "c_A": 4.967, "c_over_a": 1.503, "mean_u": 0.4747, "least_and_most_buckling_of_a_column_A": [-0.61, 0.61], "volume_per_cation_site_A3": 23.49, "by_element": {"Al": {"coordination": 3.8, "bond_A": 1.901, "bader_charge_e": 2.49}, "Sc": {"coordination": 4.0, "bond_A": 2.095, "bader_charge_e": 1.89}, "N": {"coordination": 3.7, "bond_A": 1.943, "bader_charge_e": -2.29}, "P": {"coordination": 4.1, "bond_A": 2.319, "bader_charge_e": -2.2}}}, "gap_eV": {"r²SCAN+rVV10": 2.85, "HSE06": 3.65}}}, "changes": {"from": "AlN with Sc on 33.3% of the cation sites, stress-free", "the barrier to uniform reversal by the layered hexagonal structure, in meV per formula unit": {"r²SCAN+rVV10": 34.9, "r²SCAN": 35.0, "PBEsol": 29.3, "LDA": 29.5, "HSE06": 35.5, "methods_agree_on_the_sign": "yes"}, "the barrier on the lowest free path found, in meV per formula unit": {"r²SCAN+rVV10": -2.2, "r²SCAN": -1.9, "HSE06": -1.6, "methods_agree_on_the_sign": "too close to tell"}, "the polarisation that reverses by the layered hexagonal structure, in μC/cm²": {"r²SCAN+rVV10": -3.6, "r²SCAN": -3.6, "PBEsol": -3.4, "LDA": -3.2, "methods_agree_on_the_sign": "yes"}}, "r²SCAN+rVV10_structure_at_the_top_by_the_layered_hexagonal_structure": {"cell_A": [[10.298, 0.0, 0.0], [0.0, 11.892, 0.0], [0.0, 0.0, 8.705]], "fractional_positions": {"Al": "0.9966 0.0123 0.9621; 0.1584 0.2517 0.9669; 0.9974 0.1628 0.2248; 0.9953 0.0069 0.4783; 0.1563 0.2511 0.4740; 0.9930 0.1705 0.7162; 0.1564 0.4164 0.7162; 0.9933 0.6702 0.2256; 0.1392 0.9140 0.2162; 0.9905 0.4998 0.4726; 0.9922 0.6663 0.7135; 0.1521 0.9193 0.7226; 0.3282 0.1863 0.2241; 0.5031 0.4150 0.2231; 0.5051 0.2494 0.4690; 0.3351 0.4961 0.9690; 0.5086 0.7409 0.9608; 0.5275 0.9061 0.2193; 0.5119 0.7492 0.4804; 0.5161 0.9095 0.7224; 0.8337 0.2475 0.9681; 0.6709 0.1620 0.2314; 0.6722 0.9979 0.4741; 0.8327 0.2460 0.4735; 0.6724 0.1642 0.7122; 0.8329 0.4128 0.7157; 0.6671 0.4986 0.9667; 0.8394 0.9217 0.2292; 0.6716 0.4974 0.4759; 0.8331 0.7541 0.4731; 0.6768 0.6653 0.7156; 0.8371 0.9209 0.7123", "Sc": "0.1617 0.4160 0.2232; 0.9943 0.4979 0.9654; 0.1608 0.7528 0.9688; 0.1578 0.7541 0.4730; 0.3331 0.9961 0.9574; 0.5056 0.2510 0.9798; 0.3376 0.9973 0.4919; 0.3284 0.1766 0.7212; 0.5084 0.4159 0.7224; 0.3396 0.6705 0.2212; 0.3343 0.4937 0.4734; 0.3360 0.6675 0.7219; 0.6743 0.0013 0.9695; 0.8284 0.4081 0.2257; 0.8317 0.7573 0.9680; 0.6739 0.6624 0.2272", "N": "0.9947 0.0044 0.2315; 0.1572 0.2425 0.2309; 0.9960 0.1676 0.4792; 0.1495 0.4135 0.4803; 0.9939 0.0086 0.7234; 0.1468 0.2568 0.7245; 0.9970 0.1721 0.9759; 0.1723 0.4129 0.9718; 0.9919 0.5119 0.2328; 0.1510 0.7554 0.2258; 0.9849 0.6610 0.4801; 0.1499 0.9256 0.4892; 0.9942 0.5008 0.7187; 0.1526 0.7535 0.7248; 0.9942 0.6660 0.9746; 0.1478 0.9261 0.9646; 0.5027 0.2507 0.2344; 0.3305 0.1853 0.4763; 0.5141 0.4109 0.4756; 0.3354 0.9907 0.7252; 0.5153 0.2426 0.7238; 0.3208 0.1778 0.9779; 0.5026 0.4261 0.9801; 0.3425 0.4928 0.2252; 0.5110 0.7547 0.2321; 0.3444 0.6727 0.4768; 0.5205 0.9083 0.4907; 0.3221 0.4910 0.7287; 0.5179 0.7473 0.7236; 0.3440 0.6615 0.9744; 0.5110 0.8987 0.9654; 0.6746 0.9978 0.2361; 0.8345 0.2349 0.2347; 0.6673 0.1630 0.4725; 0.8318 0.4110 0.4831; 0.6747 0.0026 0.7193; 0.8306 0.2482 0.7207; 0.6794 0.1704 0.9852; 0.8205 0.4068 0.9700; 0.6585 0.4916 0.2330; 0.8430 0.7619 0.2358; 0.6735 0.6632 0.4827; 0.8367 0.9195 0.4792; 0.6819 0.5052 0.7234; 0.8340 0.7562 0.7175; 0.6643 0.6572 0.9713; 0.8482 0.9272 0.9773", "P": "0.3370 0.9958 0.2259"}}, "run_times": ["one route's r²SCAN+rVV10 relaxations and elastic bands in our DFT code, with starts and steps from PET-MAD (96 atoms): 589 s on 8 vCPUs (AMD EPYC 9755).", "a search for paths with PET-MAD, and its r²SCAN+rVV10 saddles in our DFT code, 2 runs (96 atoms): 1,654 to 4,633 s each on 16 vCPUs (Intel Xeon 6975P-C).", "r²SCAN+rVV10 single points in our DFT code, with a search for lower electronic states and Bader charges (96 atoms): 659 s on 8 vCPUs (AMD EPYC 9755).", "the phases, bands and saddle relaxed again in r²SCAN, in our DFT code, with steps from PET-MAD (96 atoms): 655 s on 8 vCPUs (AMD EPYC 9755).", "r²SCAN single points in our DFT code, with a search for lower electronic states (96 atoms): 360 s on 8 vCPUs (AMD EPYC 9755).", "the phases, bands and saddle relaxed again in PBEsol, in our DFT code, with steps from PET-MAD (96 atoms): 327 s on 8 vCPUs (AMD EPYC 9755).", "PBEsol single points in our DFT code, with a search for lower electronic states (96 atoms): 89 s on 8 vCPUs (AMD EPYC 9755).", "the phases, bands and saddle relaxed again in LDA, in our DFT code, with steps from PET-MAD (96 atoms): 404 s on 8 vCPUs (AMD EPYC 9755).", "LDA single points in our DFT code, with a search for lower electronic states (96 atoms): 81 s on 8 vCPUs (AMD EPYC 9755).", "HSE06 single points in our DFT code, with a search for lower electronic states (96 atoms): 36 s on one H100.", "r²SCAN+rVV10 single points in our DFT code, with a search for lower electronic states and Berry phases (96 atoms): 505 s on 8 vCPUs (AMD EPYC 9755).", "r²SCAN single points in our DFT code, with a search for lower electronic states and Berry phases (96 atoms): 493 s on 8 vCPUs (AMD EPYC 9755).", "PBEsol single points in our DFT code, with a search for lower electronic states and Berry phases (96 atoms): 113 s on 8 vCPUs (AMD EPYC 9755).", "LDA single points in our DFT code, with a search for lower electronic states and Berry phases (96 atoms): 84 s on 8 vCPUs (AMD EPYC 9755)."]}